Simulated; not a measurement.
{"material": "amorphous Hf₇₆Al₁₃La₁₁ oxynitride with 34% N", "family": "amorphous high-κ oxides", "design": {"base": "Hf", "second": "Al", "second_percent": 13, "third": "La", "third_percent": 11, "fourth": null, "fourth_percent": 0, "nitrogen": 34}, "nominal_atomic_percent": {"Al": 4.99, "Hf": 29.15, "La": 4.22, "N": 20.96, "O": 40.68}, "method": "One cell of this glass, which learned potentials quenched from the melt and DFT then relaxed. One cell's values scatter about the glass's. Springs kept the hot anions from pairing. So fast a quench leaves more disorder than a real glass has, and the composition may really crystallise or unmix. VASP then calculated the cells in r²SCAN+rVV10 at one k-point, without spin. A cell counts as relaxed if no force is over 0.15 eV/Å. A learned potential proposes how the ions follow a strain or a field, and directions in which it slides are pinned. That can leave one cell's modulus a fifth too high. The moduli are Voigt's averages, an upper bound. Neighbours are counted within 1.32 times the cation's usual distance to its three nearest anions, and their means are over the cations. The mean bond length averages each kind of bond's median. The formation energy is from the elements' crystals and molecules, whose runs had their own cutoff and k-meshes, with no correction. The electrons' responses are plain r²SCAN's. The spectrum is of independent electrons on a finer mesh, with the empty bands raised by HSE06's shift. Tauc's line is fitted where α is 30,000 to 200,000 per cm, and no gap is given where it ends well below the cells' lowest transitions. The index is at 633 nm, from ε∞ in a finite field, with that spectrum's dispersion.", "check_against_measurements": {"summary": "Against measurements on dense films and bulk glasses of oxides and oxynitrides, this method's mean error, and its root-mean-square error in a change, were: density 1% low and 5% (45 cases); Young's modulus 18% low and 21% (29 cases); index 1% high and 3% (34 cases); dielectric constant κ 3% low and 37% (76 cases); Tauc gap 13% low and 23% (31 cases, and 1 with no value). Over amorphous materials of all sorts, they were 1% high and 2% for 50 bond lengths, and 1% high and 13% for 53 coordination numbers. No formation energy or thermal conductivity was compared.", "properties": {"density": {"bar": "met", "least_change_taken_as_resolved": "12%"}, "Young's modulus": {"bar": "missed, with an error in a change of 21% (23% among films), against a bar of 11% and 64% for predicting no change", "least_change_taken_as_resolved": "26%"}, "refractive index": {"bar": "missed, with an error in a change of 4.1% among films, against a bar of 3.5% and 19% for predicting no change", "least_change_taken_as_resolved": "7%"}, "dielectric constant κ": {"bar": "missed, with an error in a change of 37% (45% among films), against a bar of 15% and 90% for predicting no change", "least_change_taken_as_resolved": "57%"}, "Tauc gap": {"bar": "missed, with an error in a change of 23%, against a bar of 9% and 39% for predicting no change", "least_change_taken_as_resolved": "26%"}, "mean bond length": {"bar": "missed, with an error in a change of 2.7% among films, against a bar of 2% and 22% for predicting no change", "least_change_taken_as_resolved": "4%"}, "mean coordination number": {"bar": "missed, with an error in a change of 13% (15% among films), against a bar of 10% and 69% for predicting no change", "least_change_taken_as_resolved": "17%"}}}, "atoms_in_the_cell": {"Al": 5, "Hf": 29, "La": 4, "N": 21, "O": 40}, "density_g_per_cm3": 8.695, "youngs_modulus_gpa": 131.363, "mean_coordination": 5.816, "mean_bond_length_angstrom": 2.144, "formation_energy_ev_per_atom": -2.932, "static_dielectric_constant": 20.896, "refractive_index": 2.28, "tauc_gap_ev": 3.791, "bulk_modulus_gpa": 129.783, "shear_modulus_gpa": 49.336, "electronic_dielectric_constant": 4.949, "hse06_gap_between_levels_at_gamma_ev": 3.651, "failures": [], "structure_from_the_learned_potential": {"cubic_cell_side_angstrom": 10.93, "positions_angstrom": {"Al": [[9.962, 9.041, 4.677], [4.496, 7.467, 2.956], [5.398, 9.964, 5.124], [4.121, 10.11, 2.166], [7.512, 8.702, 6.134]], "Hf": [[6.186, 3.384, 6.703], [1.732, 7.413, 9.549], [4.741, 7.808, 0.117], [0.403, 10.759, 7.176], [1.206, 8.731, 2.2], [7.108, 5.327, 9.633], [2.355, 0.085, 4.706], [5.221, 4.895, 1.63], [1.451, 1.693, 9.9], [3.004, 2.301, 6.919], [0.457, 2.919, 4.411], [4.206, 4.268, 9.293], [3.757, 10.657, 9.502], [10.574, 6.076, 3.373], [9.908, 0.504, 2.838], [8.838, 5.431, 6.35], [9.156, 2.8, 8.397], [9.601, 8.128, 8.273], [10.104, 9.835, 10.833], [0.953, 4.72, 8.292], [7.95, 3.233, 3.729], [10.004, 6.444, 0.277], [7.624, 0.218, 8.918], [2.093, 4.929, 1.292], [1.12, 7.587, 5.972], [8.404, 0.943, 5.841], [2.56, 1.704, 1.962], [4.893, 2.057, 4.156], [3.034, 4.94, 4.897]], "La": [[9.828, 3.013, 0.773], [4.57, 7.232, 7.534], [6.345, 1.441, 0.83], [7.766, 8.335, 2.182]], "N": [[2.904, 6.671, 5.847], [0.491, 1.817, 2.764], [3.458, 8.569, 9.436], [9.658, 0.95, 7.646], [4.388, 3.562, 5.619], [10.167, 9.611, 1.951], [0.455, 6.9, 8.001], [9.112, 6.587, 2.104], [4.227, 0.434, 5.424], [8.884, 4.942, 10.486], [3.007, 0.867, 0.044], [2.24, 0.603, 8.269], [5.82, 6.92, 1.754], [2.306, 10.457, 2.718], [4.662, 0.966, 2.424], [0.467, 8.04, 4.006], [9.158, 7.962, 10.229], [9.915, 10.858, 4.761], [5.793, 4.143, 10.681], [6.775, 2.118, 5.02], [8.337, 1.729, 2.292]], "O": [[2.877, 5.791, 8.662], [6.043, 7.079, 9.718], [5.136, 9.697, 0.7], [10.842, 0.814, 10.852], [5.69, 0.245, 9.325], [8.392, 8.222, 4.596], [4.701, 2.65, 8.078], [8.2, 2.061, 10.002], [5.454, 5.102, 7.995], [4.953, 9.119, 3.566], [6.175, 3.547, 2.739], [10.186, 4.276, 7.293], [7.386, 4.712, 5.266], [9.454, 2.611, 5.171], [1.761, 3.912, 6.366], [7.762, 4.33, 7.894], [2.422, 3.278, 8.808], [2.693, 2.18, 4.071], [3.297, 8.169, 1.812], [1.431, 3.146, 0.657], [9.84, 4.125, 3.253], [1.851, 9.553, 6.04], [5.736, 8.48, 6.07], [3.627, 5.771, 0.265], [10.906, 3.153, 9.378], [10.484, 6.068, 5.416], [1.218, 1.359, 5.9], [3.962, 5.822, 3.278], [8.16, 10.469, 10.725], [7.301, 1.803, 7.515], [7.108, 10.363, 5.342], [10.346, 8.919, 6.451], [8.143, 7.119, 7.124], [0.005, 9.623, 8.867], [1.42, 4.624, 3.576], [0.871, 8.423, 0.149], [3.579, 3.611, 1.878], [0.907, 6.486, 1.829], [7.987, 9.535, 7.729], [0.96, 5.59, 10.395]]}}, "structure_relaxed_by_dft": {"cubic_cell_side_angstrom": 10.911, "positions_angstrom": {"Al": [[9.954, 9.002, 4.671], [4.435, 7.437, 2.955], [5.353, 9.974, 5.128], [4.105, 10.066, 2.168], [7.488, 8.705, 6.12]], "Hf": [[6.183, 3.368, 6.689], [1.783, 7.33, 9.586], [4.756, 7.802, 0.124], [0.367, 10.738, 7.131], [1.193, 8.708, 2.179], [7.116, 5.328, 9.596], [2.339, 0.093, 4.685], [5.205, 4.868, 1.612], [1.454, 1.681, 9.856], [3.02, 2.276, 6.869], [0.452, 2.923, 4.444], [4.206, 4.23, 9.273], [3.773, 10.633, 9.459], [10.564, 6.067, 3.377], [9.897, 0.499, 2.86], [8.807, 5.46, 6.338], [9.149, 2.832, 8.38], [9.579, 8.132, 8.266], [10.063, 9.837, 10.828], [0.962, 4.702, 8.292], [7.938, 3.244, 3.729], [10.001, 6.454, 0.264], [7.642, 0.244, 8.901], [2.112, 4.913, 1.343], [1.138, 7.578, 5.972], [8.364, 0.928, 5.83], [2.538, 1.684, 1.941], [4.886, 2.104, 4.097], [3.001, 4.922, 4.886]], "La": [[9.829, 2.998, 0.764], [4.58, 7.208, 7.538], [6.317, 1.416, 0.801], [7.732, 8.313, 2.194]], "N": [[2.921, 6.661, 5.83], [0.5, 1.805, 2.794], [3.482, 8.531, 9.42], [9.641, 0.988, 7.616], [4.381, 3.582, 5.608], [10.146, 9.584, 1.969], [0.49, 6.91, 8.035], [9.102, 6.585, 2.086], [4.196, 0.48, 5.453], [8.91, 4.928, 10.42], [3.025, 0.868, 0.026], [2.233, 0.577, 8.251], [5.789, 6.89, 1.79], [2.299, 10.435, 2.697], [4.674, 0.926, 2.432], [0.484, 8.022, 3.996], [9.102, 7.958, 10.22], [9.916, 10.818, 4.792], [5.803, 4.121, 10.66], [6.756, 2.133, 5.022], [8.326, 1.717, 2.294]], "O": [[2.891, 5.75, 8.653], [6.057, 7.075, 9.716], [5.157, 9.679, 0.714], [10.839, 0.818, 10.872], [5.703, 0.252, 9.303], [8.388, 8.171, 4.617], [4.703, 2.628, 8.042], [8.209, 2.063, 9.987], [5.461, 5.089, 8.007], [4.871, 9.08, 3.603], [6.162, 3.528, 2.743], [10.174, 4.32, 7.293], [7.389, 4.736, 5.218], [9.425, 2.585, 5.152], [1.735, 3.875, 6.298], [7.753, 4.334, 7.845], [2.418, 3.25, 8.764], [2.695, 2.177, 4.061], [3.288, 8.173, 1.778], [1.46, 3.121, 0.671], [9.814, 4.126, 3.257], [1.855, 9.539, 6.027], [5.711, 8.515, 6.109], [3.619, 5.765, 0.267], [10.904, 3.133, 9.353], [10.475, 6.079, 5.425], [1.214, 1.356, 5.891], [3.816, 5.798, 3.174], [8.133, 10.47, 10.735], [7.287, 1.801, 7.508], [7.081, 10.339, 5.254], [10.344, 8.874, 6.444], [8.092, 7.126, 7.145], [10.805, 9.689, 8.854], [1.392, 4.614, 3.546], [0.835, 8.397, 0.126], [3.602, 3.562, 1.898], [0.892, 6.474, 1.811], [8.002, 9.584, 7.657], [0.967, 5.528, 10.398]]}}, "run_times": ["melt and quench on the learned potential PET-MAD-S 1.6 (with VASP's single points, to correct its pressure), 6 runs (99 to 104 atoms): 6,214 to 6,660 s each on 4 vCPUs (AMD EPYC).", "r²SCAN+rVV10 relaxation in VASP, 6 runs (99 to 104 atoms): 515 to 2,769 s each on 16 vCPUs (AMD EPYC, Intel Xeon).", "r²SCAN response to a field in VASP, 4 runs (99 to 104 atoms): 2,716 to 4,007 s each on 16 vCPUs (AMD EPYC).", "r²SCAN+rVV10 force constants in VASP, 4 runs (99 to 104 atoms): 846 to 1,269 s each on 16 vCPUs (AMD EPYC, Intel Xeon).", "r²SCAN+rVV10 elastic constants in VASP, 6 runs (99 to 104 atoms): 1,096 to 4,616 s each on 16 vCPUs (AMD EPYC, Intel Xeon).", "HSE06 levels in VASP, 4 runs (99 to 104 atoms): 179 to 304 s each on 16 vCPUs (AMD EPYC, Intel Xeon).", "r²SCAN optical spectrum in VASP, 4 runs (99 to 104 atoms): 490 to 1,262 s each on 16 vCPUs (AMD EPYC)."]}